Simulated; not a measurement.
{"material": "amorphous SiO₂/largely crystalline HfO₂ with an oxide layer of 50% Ca and 50% Ga", "family": "dipole layers between amorphous silica and largely crystalline hafnia", "design": {"dopant": "Ca", "codopant": "Ga", "share": 50}, "added_cations_1e14_per_cm2": {"Ca": 3.63, "Ga": 3.63}, "method": "Learned potentials made this structure. NEP89 quenched the two films, and PET-MAD relaxed them, and then, with every mass set to 25 u, melted the middle of the stack at 5000 K, held it at 3200 K for 4.5 ps, cooled it to 1400 K in 9 ps and then to 100 K, and relaxed it. r²SCAN at 500 eV (PAW, Γ point, dipole correction) then relaxed it for up to 12 steps, towards 0.12 eV/Å. Atoms tagged 0 stayed where the potentials put them, and those tagged 2 moved as one body. The undoped stacks' and crystalline oxides' values were calculated beforehand in the DFT code, with the same PAW files. A threshold shift is the vacuum step of a blank, which is the same stack with a layer of HfO₂, less this stack's.", "check_against_measurements": "This method missed its check: for six elements, differences between mean shifts were 0.32 V off, where 0.25 was allowed and predicting no change gives 0.44. That supports a large change's direction, and not its size. The other quantities are unchecked. No measured shift was compared for Ca. No measured shift was compared for Ga.", "limits": "There is no silicon channel, gate metal or fixed charge, and the layer was put at the interface by hand. The potentials have no explicit long-range electrostatics. PET-MAD's energies favour large dipoles more than r²SCAN's do, so it probably exaggerates differences between layers. The slab's free faces can set its gap. The melt's height is fixed by an assumed volume for each oxide, which the added thickness mostly repeats.", "note": "This is one small glass. Its step scatters from glass to glass by 0.6 to 1.2 V, depending on the layer, so only the mean of many is a prediction. A state's shares are as the DFT code divides it among the atoms, and another division would give other shares.", "zero_of_the_shifts": "The blank only adds HfO₂ to HfO₂, which should shift nothing, yet its vacuum step lies 0.26 ± 0.05 V from that of the stack with no layer, for an unknown cause. So the zero of these shifts is unsure by about that much, and those from the blank were mostly more negative than the measured ones.", "threshold_shift_of_all_cells_V": {"mean": -0.454, "standard_error": 0.081, "cells": 127, "mean_from_the_stack_with_no_layer": -0.193}, "r2SCAN": {"vacuum_step_hafnia_less_silica_eV": -0.972, "slab_gap_eV": 4.085, "highest_filled_state_shares": {"O": 0.95, "Si": 0.0, "Hf": 0.05, "Ca": 0.0, "Ga": 0.0}, "lowest_empty_state_shares": {"O": 0.56, "Si": 0.06, "Hf": 0.12, "Ca": 0.03, "Ga": 0.22}, "threshold_shift_V": -1.031, "largest_force_left_eV_per_angstrom": 0.079, "dopants": {"Ca": {"effective_coordination_number": 5.07, "oxygen_bond_angstrom": 2.359, "share_of_its_oxygens_on_Si": 0.6, "share_of_its_oxygens_on_Hf": 0.5}, "Ga": {"effective_coordination_number": 3.97, "oxygen_bond_angstrom": 1.86, "share_of_its_oxygens_on_Si": 0.57, "share_of_its_oxygens_on_Hf": 0.71}}, "Si_O_Si_bridges": 40, "oxygens_on_one_Si": 17, "O_O_bonds": 0}, "structure_from_the_learned_potentials": {"cell_angstrom": [10.5, 10.5, 29.0], "elements": "O O Si O Si Si Si O O O O Si O O O O O O O Si O Si O Si O Si Si O O Si O Si O O O O O Si O O Si O Si Si O O Si O O O O Si Si O O O Si O Si O O O O O O O O Si O Si Si O Hf O O Hf O Hf O O Hf O Hf O O O O O Hf Hf O O Hf O O O O Hf O O Hf O O O O O O O Hf Hf O O O O Hf O Hf O Hf Hf O O Hf Hf Hf O O Hf O O Hf O Hf O O O O Hf O Hf O O O O Ca O O O Ga O Ca O O Ca Ga O Ga O O Ga Ca O", "tags": "011100011011011010010101011011011011110001000101111110110001100010011101221111111222212112211211212112111122122121222221122211212222211122112121111111111111111111", "positions_angstrom": [[1.367, 3.552, 9.11], [0.049, 3.079, 11.355], [6.822, 4.936, 9.609], [4.971, 3.369, 11.949], [2.68, 0.043, 7.315], [1.785, 3.06, 7.614], [7.221, 2.867, 5.998], [9.103, 1.831, 13.176], [9.273, 9.179, 10.991], [1.906, 1.447, 7.547], [7.005, 8.216, 11.241], [2.716, 8.128, 12.079], [5.672, 4.278, 8.702], [3.115, 9.59, 12.702], [3.227, 6.953, 12.985], [3.459, 10.0, 8.661], [3.054, 1.734, 12.605], [0.466, 3.497, 6.688], [2.461, 7.602, 8.64], [1.023, 3.538, 15.426], [6.526, 1.433, 5.597], [1.06, 9.858, 15.492], [8.234, 2.994, 7.351], [7.67, 9.538, 10.675], [9.153, 5.465, 6.621], [6.187, 4.377, 11.801], [6.499, 0.619, 15.724], [6.089, 9.77, 6.831], [6.813, 0.961, 14.109], [8.02, 0.604, 13.06], [8.081, 5.749, 8.939], [0.358, 9.47, 10.978], [1.613, 0.338, 14.327], [5.876, 3.805, 6.211], [3.555, 3.972, 13.999], [8.778, 9.722, 13.417], [5.916, 5.704, 10.811], [1.068, 4.146, 10.604], [10.291, 7.312, 7.934], [7.688, 7.738, 7.409], [4.943, 3.433, 7.522], [5.226, 7.428, 14.988], [8.811, 6.591, 7.742], [9.366, 3.856, 6.468], [3.839, 0.305, 6.167], [3.738, 8.191, 10.776], [5.399, 0.698, 6.564], [2.497, 4.072, 11.438], [9.124, 4.463, 13.163], [6.618, 5.059, 13.223], [1.098, 8.187, 11.715], [10.038, 3.125, 12.874], [8.048, 5.289, 14.049], [5.242, 8.067, 8.621], [7.363, 3.858, 10.763], [0.385, 5.57, 10.63], [3.756, 8.474, 9.192], [8.5, 3.417, 5.079], [6.584, 8.789, 7.999], [7.426, 0.413, 11.54], [10.012, 10.4, 15.75], [1.533, 9.385, 7.018], [3.312, 3.668, 7.312], [7.314, 9.8, 9.048], [5.272, 10.269, 16.588], [0.505, 9.265, 9.411], [5.182, 1.82, 7.754], [2.19, 0.408, 12.83], [0.883, 3.337, 13.78], [3.42, 3.32, 12.514], [1.046, 8.33, 8.197], [0.992, 0.276, 11.687], [8.342, 9.625, 22.387], [4.844, 0.561, 23.914], [9.926, 9.495, 18.382], [9.085, 8.542, 14.962], [7.363, 9.59, 15.564], [1.285, 5.444, 18.26], [8.305, 6.834, 19.52], [6.228, 6.64, 17.855], [1.186, 0.17, 18.621], [10.09, 5.493, 22.105], [1.338, 4.374, 22.391], [3.092, 0.237, 22.102], [3.09, 5.485, 22.096], [8.281, 9.328, 20.33], [10.092, 0.242, 22.094], [4.751, 4.571, 16.373], [10.11, 7.944, 19.682], [6.592, 6.961, 23.487], [1.34, 0.559, 23.915], [3.29, 0.964, 18.79], [6.491, 7.861, 19.799], [1.337, 3.001, 23.865], [8.438, 1.659, 20.062], [9.949, 4.362, 18.245], [4.837, 3.003, 23.869], [8.476, 5.853, 17.759], [3.09, 2.959, 21.909], [6.817, 9.175, 18.274], [6.788, 2.95, 19.835], [8.339, 5.813, 23.921], [2.95, 4.025, 18.325], [1.296, 4.139, 20.202], [3.143, 6.51, 17.822], [1.301, 9.377, 20.134], [10.09, 8.216, 21.908], [6.591, 8.214, 21.904], [6.234, 8.171, 16.454], [10.092, 6.963, 23.493], [4.841, 5.812, 23.91], [4.855, 3.77, 20.079], [10.092, 2.966, 21.907], [10.04, 1.464, 18.131], [3.092, 6.958, 23.484], [3.091, 8.21, 21.9], [10.093, 1.709, 23.489], [6.593, 0.242, 22.097], [6.592, 1.707, 23.492], [2.906, 2.742, 19.815], [10.01, 3.106, 15.812], [8.342, 0.56, 23.915], [1.341, 9.624, 22.386], [3.092, 1.708, 23.493], [10.035, 2.978, 19.752], [4.956, 6.546, 20.015], [8.341, 8.255, 23.86], [4.652, 5.312, 18.426], [4.84, 8.253, 23.858], [8.343, 3.001, 23.862], [4.841, 4.37, 22.39], [6.592, 5.489, 22.099], [8.342, 4.376, 22.392], [10.248, 6.821, 17.812], [4.898, 9.344, 19.983], [8.359, 4.153, 20.33], [1.343, 8.253, 23.859], [4.842, 9.624, 22.386], [6.253, 1.226, 18.989], [8.221, 0.134, 18.778], [1.343, 5.812, 23.916], [7.776, 4.776, 15.577], [6.586, 2.963, 21.911], [1.183, 6.716, 19.828], [5.539, 7.397, 12.672], [1.371, 5.01, 16.029], [2.177, 2.511, 15.997], [8.524, 6.829, 13.803], [9.48, 1.533, 16.353], [8.151, 7.345, 16.355], [3.245, 6.221, 15.146], [1.891, 9.929, 16.862], [5.528, 2.18, 15.828], [3.088, 7.873, 19.74], [3.847, 3.071, 15.614], [0.635, 8.375, 14.97], [6.435, 3.731, 16.332], [1.176, 1.675, 19.986], [7.691, 1.278, 16.743], [4.922, 0.085, 18.514], [9.391, 6.78, 11.54], [6.873, 4.098, 18.094]]}, "structure_after_r2SCAN": {"cell_angstrom": [10.5, 10.5, 29.0], "elements": "O O Si O Si Si Si O O O O Si O O O O O O O Si O Si O Si O Si Si O O Si O Si O O O O O Si O O Si O Si Si O O Si O O O O Si Si O O O Si O Si O O O O O O O O Si O Si Si O Hf O O Hf O Hf O O Hf O Hf O O O O O Hf Hf O O Hf O O O O Hf O O Hf O O O O O O O Hf Hf O O O O Hf O Hf O Hf Hf O O Hf Hf Hf O O Hf O O Hf O Hf O O O O Hf O Hf O O O O Ca O O O Ga O Ca O O Ca Ga O Ga O O Ga Ca O", "tags": "011100011011011010010101011011011011110001000101111110110001100010011101221111111222212112211211212112111122122121222221122211212222211122112121111111111111111111", "positions_angstrom": [[1.367, 3.552, 9.11], [-0.082, 3.178, 11.305], [6.81, 4.954, 9.609], [4.834, 3.419, 11.885], [2.68, 0.043, 7.315], [1.785, 3.06, 7.614], [7.221, 2.867, 5.998], [8.928, 1.974, 13.127], [9.19, 9.164, 10.962], [1.906, 1.447, 7.547], [6.865, 8.311, 11.274], [2.628, 8.187, 12.062], [5.672, 4.278, 8.702], [2.979, 9.654, 12.692], [3.11, 6.996, 12.958], [3.459, 10.0, 8.661], [2.898, 1.796, 12.573], [0.466, 3.497, 6.688], [2.461, 7.602, 8.64], [0.82, 3.637, 15.382], [6.526, 1.433, 5.597], [0.853, 9.943, 15.464], [8.234, 2.994, 7.351], [7.594, 9.579, 10.682], [9.153, 5.465, 6.621], [6.07, 4.404, 11.766], [6.285, 0.732, 15.628], [6.089, 9.77, 6.831], [6.641, 1.082, 14.015], [7.878, 0.72, 13.002], [8.081, 5.749, 8.939], [0.264, 9.487, 10.96], [1.446, 0.403, 14.3], [5.876, 3.805, 6.211], [3.418, 4.039, 13.955], [8.636, 9.848, 13.376], [5.873, 5.742, 10.77], [0.982, 4.202, 10.557], [10.291, 7.312, 7.934], [7.688, 7.738, 7.409], [4.943, 3.433, 7.522], [5.036, 7.485, 14.946], [8.811, 6.591, 7.742], [9.366, 3.856, 6.468], [3.839, 0.305, 6.167], [3.686, 8.245, 10.783], [5.399, 0.698, 6.564], [2.374, 4.158, 11.433], [9.0, 4.614, 13.102], [6.464, 5.071, 13.202], [1.008, 8.216, 11.712], [9.887, 3.242, 12.819], [7.883, 5.377, 14.012], [5.242, 8.067, 8.621], [7.285, 3.868, 10.78], [0.31, 5.63, 10.504], [3.756, 8.474, 9.192], [8.5, 3.417, 5.079], [6.584, 8.789, 7.999], [7.368, 0.506, 11.459], [9.813, 10.509, 15.709], [1.533, 9.385, 7.018], [3.312, 3.668, 7.312], [7.314, 9.8, 9.048], [5.045, 10.391, 16.475], [0.505, 9.265, 9.411], [5.182, 1.82, 7.754], [2.041, 0.465, 12.811], [0.717, 3.452, 13.734], [3.294, 3.373, 12.484], [1.046, 8.33, 8.197], [0.856, 0.313, 11.663], [8.051, 9.742, 22.321], [4.553, 0.677, 23.849], [9.65, 9.622, 18.33], [8.868, 8.652, 14.926], [7.134, 9.695, 15.464], [1.019, 5.567, 18.216], [8.037, 6.967, 19.474], [5.971, 6.769, 17.806], [0.912, 0.296, 18.581], [9.799, 5.61, 22.04], [1.047, 4.49, 22.325], [2.801, 0.354, 22.037], [2.8, 5.601, 22.031], [7.982, 9.456, 20.261], [9.801, 0.359, 22.029], [4.527, 4.671, 16.338], [9.84, 8.066, 19.627], [6.301, 7.077, 23.422], [1.049, 0.676, 23.85], [3.036, 1.091, 18.732], [6.222, 7.992, 19.74], [1.047, 3.118, 23.8], [8.155, 1.785, 19.995], [9.686, 4.481, 18.182], [4.546, 3.119, 23.804], [8.212, 5.973, 17.726], [2.799, 3.075, 21.843], [6.529, 9.318, 18.208], [6.512, 3.075, 19.775], [8.048, 5.929, 23.856], [2.688, 4.148, 18.262], [1.02, 4.259, 20.127], [2.883, 6.635, 17.765], [1.015, 9.497, 20.081], [9.8, 8.332, 21.843], [6.3, 8.331, 21.839], [6.003, 8.295, 16.394], [9.801, 7.08, 23.428], [4.55, 5.928, 23.845], [4.582, 3.902, 20.012], [9.801, 3.083, 21.842], [9.785, 1.595, 18.079], [2.801, 7.074, 23.418], [2.8, 8.327, 21.834], [9.802, 1.826, 23.423], [6.302, 0.358, 22.032], [6.301, 1.824, 23.427], [2.638, 2.867, 19.752], [9.805, 3.202, 15.739], [8.052, 0.676, 23.849], [1.05, 9.741, 22.321], [2.801, 1.824, 23.428], [9.763, 3.098, 19.688], [4.68, 6.679, 19.955], [8.05, 8.371, 23.795], [4.384, 5.442, 18.379], [4.55, 8.369, 23.793], [8.052, 3.118, 23.797], [4.55, 4.486, 22.324], [6.301, 5.606, 22.033], [8.051, 4.493, 22.327], [9.988, 6.943, 17.762], [4.627, 9.478, 19.912], [8.081, 4.275, 20.261], [1.053, 8.37, 23.794], [4.552, 9.74, 22.321], [5.977, 1.368, 18.893], [7.946, 0.266, 18.72], [1.052, 5.928, 23.851], [7.591, 4.885, 15.54], [6.295, 3.079, 21.846], [0.917, 6.842, 19.777], [5.43, 7.411, 12.666], [1.152, 5.111, 15.975], [1.971, 2.61, 15.945], [8.307, 6.928, 13.766], [9.257, 1.641, 16.297], [7.909, 7.478, 16.321], [3.053, 6.296, 15.115], [1.663, 10.013, 16.847], [5.34, 2.296, 15.734], [2.816, 8.008, 19.675], [3.646, 3.155, 15.579], [0.418, 8.467, 14.936], [6.219, 3.852, 16.273], [0.914, 1.795, 19.935], [7.472, 1.364, 16.665], [4.664, 0.205, 18.424], [9.382, 6.787, 11.583], [6.647, 4.216, 18.031]]}, "run_times": ["melt and quench of 2 cells with the learned potential PET-MAD, 64 runs (162 atoms): 1,924 to 5,153 s each on 4 vCPUs (AMD EPYC, Intel Xeon).", "r²SCAN relaxation, 127 runs (162 atoms): 104 to 951 s each on 16 vCPUs (AMD EPYC, Intel Xeon).", "HSE06 single point, 4 runs (162 atoms): 453 to 1,264 s each on 16 vCPUs (AMD EPYC, Intel Xeon)."]}